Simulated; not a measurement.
{"material": "amorphous Ge₂₄As₇Se₄₀Te₂₉", "family": "infrared chalcogenide glasses", "design": {"base": "Se", "second": "Ge", "second_percent": 24, "third": "As", "third_percent": 7, "fourth": "Te", "fourth_percent": 29}, "nominal_atomic_percent": {"As": 7.0, "Ge": 24.0, "Se": 40.0, "Te": 29.0}, "method": "One cell of this glass, which learned potentials quenched from the melt and DFT then relaxed. One cell's values scatter about the glass's. The melts were cooled under a load, which was chosen to bring six trial glasses near their measured densities. So fast a quench leaves more disorder than a real glass has, and the composition may really crystallise or unmix. VASP then calculated the cells in r²SCAN+rVV10 at one k-point, without spin. A cell counts as relaxed if no force is over 0.15 eV/Å. A learned potential proposes how the ions follow a strain or a field, and directions in which it slides are pinned. That can leave one cell's modulus a fifth too high. The moduli are Voigt's averages, an upper bound. Neighbours are counted within 0.4 Å of the sum of their covalent radii but not across four-membered rings, and their means are over the atoms. The mean bond length averages each kind of bond's median. The formation energy is from the elements' crystals and molecules, whose runs had their own cutoff and k-meshes, with no correction. The electrons' responses are plain r²SCAN's. The spectrum is of independent electrons on a finer mesh, with the empty bands raised by HSE06's shift. Tauc's line is fitted where α is 100,000 to 400,000 per cm. The index is at 1550 nm, from that spectrum alone. The index leaves out the defects' absorption, below the Tauc gap or under 0.25 eV in r²SCAN. A nearly gapless cell's index can be a fifth from the others'.", "check_against_measurements": {"summary": "Against measurements on chalcogenide films and glasses, this method's mean error, and its root-mean-square error in a change, were: density 3% low and 4% (32 cases, and 1 with no value); Young's modulus 14% low and 20% (32 cases); index 7% high and 11% (18 cases); dielectric constant κ 4% high and 24% (8 cases, and 2 with no value); Tauc gap 22% low and 29% (27 cases). Over amorphous materials of all sorts, they were 1% high and 2% for 50 bond lengths, and 1% high and 13% for 53 coordination numbers. Between like materials the Tauc gap did no better than predicting no change. There were too few cases to judge dielectric constant κ. No formation energy or thermal conductivity was compared.", "properties": {"density": {"bar": "met", "least_change_taken_as_resolved": "10%"}, "Young's modulus": {"bar": "missed, with an error in a change of 20%, against a bar of 13% and 44% for predicting no change", "least_change_taken_as_resolved": "22%"}, "refractive index": {"bar": "missed, with an error in a change of 11%, against a bar of 3.5% and 22% for predicting no change", "least_change_taken_as_resolved": "13%"}, "mean bond length": {"bar": "missed, with an error in a change of 2.7% among films, against a bar of 2% and 22% for predicting no change", "least_change_taken_as_resolved": "4%"}, "mean coordination number": {"bar": "missed, with an error in a change of 13% (15% among films), against a bar of 10% and 69% for predicting no change", "least_change_taken_as_resolved": "17%"}}, "failed": {"Tauc gap, between like materials": "an error in a change of 29%, against a bar of 9% and 24% for predicting no change"}}, "atoms_in_the_cell": {"As": 6, "Ge": 24, "Se": 40, "Te": 29}, "density_g_per_cm3": 4.657, "youngs_modulus_gpa": 20.311, "mean_coordination": 2.545, "mean_bond_length_angstrom": 2.492, "formation_energy_ev_per_atom": -0.083, "bulk_modulus_gpa": 13.858, "shear_modulus_gpa": 8.087, "failures": [], "structure_from_the_learned_potential": {"cubic_cell_side_angstrom": 14.798, "positions_angstrom": {"As": [[8.3, 8.883, 6.134], [13.553, 6.406, 10.102], [9.901, 12.519, 8.122], [8.361, 14.38, 8.706], [7.184, 1.606, 12.814], [5.095, 6.226, 11.928]], "Ge": [[6.187, 11.624, 9.468], [14.64, 1.558, 6.14], [0.25, 4.055, 8.494], [9.388, 7.896, 12.431], [13.088, 8.449, 4.608], [11.721, 2.17, 4.096], [11.638, 10.615, 10.414], [5.227, 10.87, 5.935], [12.977, 7.917, 8.208], [2.298, 11.808, 0.504], [9.334, 13.219, 0.4], [3.626, 0.434, 14.75], [2.524, 11.556, 8.41], [11.28, 0.952, 7.469], [3.09, 1.923, 7.257], [14.438, 10.54, 13.262], [0.559, 8.634, 1.488], [6.003, 2.758, 6.611], [12.951, 3.452, 0.683], [14.779, 9.471, 7.331], [0.174, 1.52, 13.445], [10.783, 10.148, 14.116], [11.6, 0.379, 13.892], [6.661, 3.809, 9.95]], "Se": [[6.866, 11.987, 7.229], [2.391, 0.878, 12.775], [9.673, 10.356, 11.934], [2.619, 13.909, 1.632], [13.509, 0.623, 4.29], [1.027, 6.164, 9.276], [3.102, 11.856, 6.088], [4.824, 5.296, 9.743], [9.036, 10.87, 0.743], [3.956, 3.963, 6.358], [8.38, 4.355, 11.522], [13.801, 9.887, 11.055], [10.724, 2.838, 6.13], [9.93, 13.761, 12.951], [14.591, 1.709, 0.973], [10.081, 1.089, 9.532], [4.033, 12.378, 10.058], [7.637, 13.098, 10.66], [0.678, 8.518, 13.913], [0.57, 8.494, 5.236], [0.731, 12.919, 8.932], [10.062, 0.781, 2.956], [0.97, 10.86, 2.245], [7.729, 3.808, 7.824], [12.786, 4.292, 9.216], [10.725, 13.775, 6.268], [6.066, 1.616, 10.666], [14.348, 3.477, 12.237], [13.475, 14.683, 12.549], [10.924, 9.069, 8.759], [13.549, 0.96, 8.189], [12.684, 11.424, 14.64], [7.542, 7.62, 13.904], [11.505, 12.91, 9.917], [5.137, 0.756, 7.571], [1.916, 0.516, 5.77], [0.212, 3.911, 6.107], [1.245, 12.269, 13.199], [11.301, 7.84, 13.914], [1.956, 9.258, 8.641]], "Te": [[14.157, 5.255, 14.063], [4.984, 9.43, 2.33], [5.729, 8.32, 5.867], [4.262, 8.63, 11.336], [6.016, 3.593, 14.062], [12.062, 6.544, 6.146], [5.86, 14.113, 13.661], [9.196, 6.704, 4.909], [2.726, 5.63, 12.939], [12.401, 4.423, 3.015], [7.273, 14.684, 1.22], [10.773, 2.783, 14.172], [8.249, 3.54, 2.921], [1.929, 6.571, 2.349], [11.992, 10.751, 4.873], [8.902, 10.802, 4.36], [11.643, 14.037, 1.619], [6.798, 1.714, 4.403], [4.565, 10.654, 14.725], [8.846, 7.082, 1.36], [6.65, 9.13, 10.014], [6.86, 6.018, 3.031], [12.94, 7.833, 2.09], [13.924, 11.919, 7.038], [4.607, 2.372, 1.314], [9.628, 6.33, 10.343], [3.968, 6.436, 0.551], [1.864, 2.279, 9.515], [6.184, 11.623, 3.61]]}}, "structure_relaxed_by_dft": {"cubic_cell_side_angstrom": 14.779, "positions_angstrom": {"As": [[8.109, 8.499, 6.045], [13.055, 6.48, 10.092], [9.897, 12.637, 8.128], [8.374, 14.49, 8.784], [7.42, 1.635, 13.011], [5.509, 6.333, 12.054]], "Ge": [[6.237, 11.688, 9.311], [14.579, 1.727, 6.22], [0.105, 4.193, 8.636], [8.829, 7.797, 12.059], [12.977, 8.55, 4.418], [11.669, 2.317, 4.143], [11.591, 10.549, 10.286], [5.163, 11.226, 5.744], [12.83, 7.868, 8.028], [2.361, 11.752, 0.278], [9.661, 13.058, 0.405], [3.725, 0.49, 0.035], [2.513, 11.506, 8.436], [11.267, 1.106, 7.534], [3.003, 1.998, 7.463], [14.462, 10.251, 12.992], [0.55, 8.491, 1.323], [5.977, 2.491, 6.873], [13.0, 3.46, 0.688], [14.736, 9.393, 7.314], [0.33, 1.429, 13.481], [10.777, 9.799, 13.904], [11.809, 0.243, 13.904], [6.955, 3.828, 10.089]], "Se": [[6.873, 12.216, 7.086], [2.604, 0.986, 12.794], [9.696, 10.269, 11.788], [2.395, 13.889, 1.414], [13.474, 0.791, 4.348], [0.717, 6.27, 9.552], [2.998, 12.034, 6.179], [5.188, 5.373, 9.842], [9.134, 10.744, 0.596], [4.084, 3.883, 6.457], [8.821, 4.562, 11.376], [13.758, 9.67, 10.781], [10.829, 3.054, 6.236], [10.088, 13.69, 12.933], [14.609, 1.668, 1.02], [10.155, 1.136, 9.659], [4.066, 12.299, 10.065], [7.655, 13.087, 10.653], [0.844, 8.321, 13.733], [0.482, 8.696, 5.077], [0.642, 12.787, 9.075], [9.986, 1.261, 2.819], [1.32, 10.638, 2.103], [7.853, 3.438, 7.935], [12.594, 4.247, 9.28], [10.7, 13.941, 6.289], [6.162, 1.744, 10.964], [14.346, 3.31, 12.225], [13.688, 14.54, 12.539], [10.847, 9.229, 8.451], [13.522, 1.027, 8.257], [12.722, 11.116, 14.307], [6.641, 8.024, 14.59], [11.539, 12.891, 9.896], [4.909, 0.713, 8.049], [1.839, 0.586, 5.972], [0.208, 4.075, 6.241], [1.338, 11.964, 12.892], [10.737, 7.475, 13.827], [1.967, 9.184, 8.595]], "Te": [[14.312, 5.14, 13.976], [5.771, 10.047, 2.08], [5.568, 8.682, 5.386], [4.467, 8.61, 11.304], [6.342, 3.57, 14.433], [11.81, 6.736, 5.911], [6.086, 14.179, 13.744], [8.123, 5.979, 5.187], [3.196, 5.634, 13.116], [12.415, 4.534, 2.99], [7.619, 14.485, 1.291], [10.962, 2.668, 14.035], [8.082, 2.938, 3.343], [1.76, 6.442, 2.326], [11.67, 10.811, 4.694], [9.25, 9.709, 3.946], [11.92, 13.852, 1.492], [6.742, 1.088, 4.881], [4.83, 11.111, 14.487], [8.119, 6.765, 1.412], [6.633, 9.151, 9.623], [6.124, 5.94, 3.211], [12.81, 7.965, 1.872], [13.945, 11.884, 7.184], [4.706, 2.364, 1.51], [9.755, 6.538, 9.836], [4.025, 6.919, 0.745], [1.806, 2.534, 9.684], [5.578, 12.469, 3.559]]}}, "run_times": ["melt and quench on a learned NEP in LAMMPS, and an anneal on PET-MAD-S 1.6, 6 runs (99 to 101 atoms): 641 to 1,375 s each on 4 vCPUs (AMD EPYC, Intel Xeon).", "r²SCAN+rVV10 relaxation in VASP, 6 runs (99 to 101 atoms): 597 to 2,177 s each on 16 vCPUs (AMD EPYC, Intel Xeon).", "r²SCAN response to a field in VASP, 4 runs (99 to 101 atoms): 1,538 to 4,645 s each on 16 vCPUs (AMD EPYC, Intel Xeon).", "r²SCAN+rVV10 force constants in VASP, 4 runs (99 to 101 atoms): 454 to 749 s each on 16 vCPUs (AMD EPYC).", "r²SCAN+rVV10 elastic constants in VASP, 6 runs (99 to 101 atoms): 666 to 1,276 s each on 16 vCPUs (AMD EPYC, Intel Xeon).", "HSE06 levels in VASP, 4 runs (99 to 101 atoms): 193 to 246 s each on 16 vCPUs (AMD EPYC).", "r²SCAN optical spectrum in VASP, 4 runs (99 to 101 atoms): 507 to 735 s each on 16 vCPUs (AMD EPYC)."]}